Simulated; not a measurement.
{"formula": "Sr2AuSb", "space_group": "Fm-3m", "property": "relaxed structure and formation energy", "method": {"name": "r²SCAN+rVV10", "program": "our DFT code", "known_error": "On compounds with a large volume per atom in our tests, it missed measured formation enthalpies by 0.06 eV per atom and volumes by 1.7% on average. Its competing phases and elements may have used one too. Put on one zero, their energies agreed within 0.13 meV per atom in nine of ten, but about one magnetic run in fifty ended in another state."}, "notes": ["A learned potential took the relaxation's first steps, and DFT finished it. No distortion of lower symmetry was looked for, except any that an order of spins or orbitals brings, so the crystal may be unstable against one.", "The values with spin–orbit coupling rest on a further run, with no atom moved. All the others leave it out. In our tests on six compounds, our DFT code and VASP differed by 0.01 eV per atom on average in the coupling's effect on the formation energy.", "The hull is built from a list of measured and predicted phases of these elements, in the same method. Most of those were relaxed by a learned potential and then loosely by DFT, which in a few left the potential's cell as it was.", "In our tests the cohesive energies of 22 transition metals missed by 0.4 eV per atom on average, and a compound carries its elements' errors in proportion.", "Our list of phases has no other structure of this formula, so none was compared.", "The relaxed crystal is itself among the listed phases, one from the Materials Project.", "Without spin–orbit coupling, a narrow gap in r²SCAN+rVV10 of a compound of Sb, Te, Hg or Tl can be too wide as well as too narrow.", "With spin–orbit coupling a gap in r²SCAN+rVV10 is usually too narrow, so it needn't be nearer the real one than the gap without."], "values": {"formation_energy_eV_per_atom": -1.054, "energy_above_hull_meV_per_atom": 16, "cohesive_energy_eV_per_atom": 3.68, "band_gap_eV": 0.8, "gap_is_direct": false, "least_direct_gap_eV": 1.04, "density_g_per_cm3": 6.82, "volume_Å3_per_atom": 30.05, "magnetic_order": "none", "formation_energy_with_spin_orbit_eV_per_atom": -1.035, "band_gap_with_spin_orbit_eV": 0.65, "least_direct_gap_with_spin_orbit_eV": 0.65, "dimensions_of_bonding": 3, "is_polar": false, "nearest_neighbours_Å": {"Sr–Au": 3.39, "Sr–Sb": 3.39}, "neighbours": {"Sr": "4 Au at 3.39 Å, 4 Sb at 3.39 Å and 6 Sr at 3.92 Å", "Au": "8 Sr at 3.39 Å [cube]", "Sb": "8 Sr at 3.39 Å [cube]"}, "shortest_distances_of_other_pairs_Å": {"Au–Sb": 3.92}, "lowest_mixture_of_other_formulas": [{"formula": "Sr8AuSb5", "space_group": "I-4", "share_of_atoms": 0.7, "formation_energy_eV_per_atom": -1.204, "structure_is_by_analogy": true}, {"formula": "SrAu2", "space_group": "Imma", "share_of_atoms": 0.3, "formation_energy_eV_per_atom": -0.754, "structure_is_from": "the Materials Project"}], "energy_above_that_mixture_meV_per_atom": 16}, "structure": {"cell": {"a": 7.834}, "sites": [["Sr", "8c", 0.25, 0.25, 0.25], ["Au", "4a", 0, 0, 0], ["Sb", "4b", 0.5, 0.5, 0.5]], "relaxed_in": "r²SCAN+rVV10", "before_relaxation": {"source": "a calculated one from the Materials Project", "space_group": "Fm-3m", "cell": {"a": 7.895}, "sites": [["Sr", "8c", 0.25, 0.25, 0.25], ["Au", "4a", 0, 0, 0], ["Sb", "4b", 0.5, 0.5, 0.5]]}}, "notes_on_the_results": {"notes": ["The formation energy is relative to fcc Sr (ferromagnetic in r²SCAN+rVV10, unlike the real metal; the moments lower it by about 8 meV per atom), fcc Au and rhombohedral Sb.", "No moments survive from a start with parallel spins.", "The band gap is indirect, from L to a point near k = (0.4, 0, 0). The least direct gap lies at L. Here k is in the reciprocal axes of the conventional cell."]}, "run_times": {"relaxation_and_ground_state": ["The learned potential PET-MAD, first guess at the structure, which DFT may not use (4 atoms): 10 s on 4 vCPUs (AMD EPYC).", "Our DFT code, r²SCAN+rVV10 single point, 3 runs (4 atoms): from 6 s (7×7×7 k-mesh) to 8 s (4×4×4 k-mesh, spin-polarised) on 4 vCPUs (AMD EPYC), summing to 20 s.", "Our DFT code, r²SCAN+rVV10 relaxation (4 atoms, 4×4×4 k-mesh, 4 steps): 7 s on 4 vCPUs (AMD EPYC).", "Our DFT code, r²SCAN+rVV10 single point with band energies, 5 runs (4 atoms, 6×6×6 k-mesh): from 7 s (bands at 47 k-points) to 8 s (bands at 19 k-points) on 4 vCPUs (AMD EPYC), summing to 37 s.", "Our DFT code, r²SCAN+rVV10+SOC single point with band energies (4 atoms, 5×5×5 k-mesh, bands at 10 k-points): 11 s on 4 vCPUs (AMD EPYC).", "Our DFT code, r²SCAN+rVV10+SOC single point with band energies (4 atoms, 5×5×5 k-mesh, with a search for the band edges over many further k-points): 7 s on 16 vCPUs (AMD EPYC).", "Together these used 7.5 vCPU-minutes."]}}